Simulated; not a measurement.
{"formula": "Mg3Bi2", "space_group": "P-3m1", "property": "relaxed structure and ground state", "method": {"name": "HSEsol", "program": "dft", "in_general": "The crystal is relaxed with density functional theory in a plane-wave PAW code, using HSEsol, a hybrid of PBEsol with a quarter of exact exchange at short range, with spin. DFT starts from a learned potential's guess (PET-MAD or PET-OMat) where that lies near the starting structure, and from the starting structure too where the guess goes far. A few collinear magnetic orders are tried wherever a moment survives, and the relaxation keeps the starting symmetry unless such an order lowers it. All this is at 0 K, for perfectly ordered crystals, without zero-point energy, spin–orbit coupling, a Hubbard U or long-range dispersion forces. Here r²SCAN relaxes each crystal first and searches its magnetic orders. HSEsol then relaxes it again on a coarser k-mesh, and its energy is corrected to the usual mesh by the change that r²SCAN shows between the two. In HSE06, where we tested it, that leaves an error of about 2 meV per atom in an insulator, and up to 20 in a metal. Where both functionals give a crystal no moments and a gap of over 0.15 eV, and r²SCAN shows that the coarser mesh displaces its structure, that is corrected in the same way.", "caveats": ["Spin–orbit coupling, which is left out, may narrow or close this gap. In our tests on 266 insulators with bismuth, pooled over methods from PBE and r²SCAN to hybrids and G₀W₀, it took 0.45 eV off the gap in the median, and up to 1.7.", "HSEsol keeps HSE06's screening length, which HSE06's authors chose partly by its agreement with 13 solids' measured band gaps, and this crystal may have been among them."]}, "structure": {"cell": {"a": 4.636, "c": 7.311}, "sites": [["Mg", "1a", 0, 0, 0], ["Mg", "2d", "1/3", "2/3", 0.37], ["Bi", "2d", "1/3", "2/3", 0.7782]], "relaxed_in": "HSEsol", "starting_structure": "a calculated one from the Materials Project", "before_relaxation": {"space_group": "P-3m1", "cell": {"a": 4.676, "c": 7.407}, "sites": [["Mg", "1a", 0, 0, 0], ["Mg", "2d", "1/3", "2/3", 0.37], ["Bi", "2d", "1/3", "2/3", 0.777]]}}, "values": {"volume_Å3_per_atom": 27.22, "density_g_per_cm3": 5.99, "formation_energy_eV_per_atom": -0.335, "band_gap_eV": 0.23, "least_direct_gap_eV": 0.37, "magnetic_order": "none"}, "notes_on_the_results": {"notes": ["Relaxed Mg₃Bi₂: space group P-3m1, 5 atoms in the primitive cell, 27.22 Å³ per atom, 5.99 g/cm³", "Neighbours: Mg1 has 6 Bi at 3.13 Å [octahedron, angles 84 to 96°]. Mg2 has 4 Bi (3 at 2.89 and 1 at 2.98 Å) and 3 Mg at 3.28 Å. Bi has 7 Mg (3 at 2.89, 1 at 2.98 and 3 at 3.13 Å).", "Formation energy: −0.335 eV per atom, from hcp Mg (space group P6_3/mmc) and rhombohedral Bi (space group R-3m).", "Magnetism: no moments.", "r²SCAN had relaxed the crystal to 27.92 Å³ per atom.", "Band gap (HSEsol): 0.23 eV, indirect, from Γ to a point near k = (0.42, 0, 0.33). The least direct gap is 0.37 eV, at Γ. Spin–orbit coupling, which is left out, may narrow or close this gap. In our tests on 266 insulators with bismuth, pooled over methods from PBE and r²SCAN to hybrids and G₀W₀, it took 0.45 eV off the gap in the median, and up to 1.7. On this structure r²SCAN's gap is 0.25 eV, and its least direct gap is 0.49 eV. Here k is in the reciprocal axes of the conventional cell."]}, "run_times": {"this_calculation": ["r²SCAN single point, 6 runs (5 atoms): from 3 s (108 k-points, light settings) to 5 s (384 k-points) on 4 vCPUs (AMD EPYC), summing to 23 s.", "r²SCAN relaxation (5 atoms, 196 k-points, 4 steps): 6 s on 4 vCPUs (AMD EPYC).", "HSEsol relaxation (5 atoms, 75 k-points, 4 steps): 64 s on 16 vCPUs (AMD EPYC).", "r²SCAN single point with band energies, 4 runs (5 atoms, 240 k-points): from 4 s (bands at 38 k-points) to 7 s (bands at 118 k-points) on 4 vCPUs (AMD EPYC), summing to 20 s.", "HSEsol single point with band energies, 4 runs (5 atoms, 144 k-points): from 29 s (bands at 1 k-point) to 67 s (bands at 4 k-points) on 16 vCPUs, summing to 3.7 min.", "Together these used 80 vCPU-minutes."]}}